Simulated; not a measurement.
{"formula": "LaMnN2", "space_group": "C2", "property": "relaxed structure and formation energy", "method": {"name": "r²SCAN", "program": "dft", "known_error": "On compounds other than oxides and halides in our tests, it missed measured formation enthalpies by 0.06 eV per atom and volumes by 1.6% on average. Its competing phases and elements may have used any of our builds. Put on one zero, their energies agreed within 0.13 meV per atom in nine of ten, but about one magnetic run in fifty ended in another state."}, "notes": ["The hull is built from a list of measured and predicted phases of these elements, in the same method. Most of those were relaxed by a learned potential and then loosely by DFT, which in a few left the potential's cell as it was.", "In our tests the cohesive energies of 22 transition metals missed by 0.4 eV per atom on average, and a compound carries its elements' errors in proportion.", "A label such as La1 counts that element's sites, in the structure's order.", "Its gap is called direct or indirect in the zone of the magnetic cell, which is twice as large as the crystal's primitive cell and folds its bands.", "r²SCAN can choose the wrong magnetic order, or give one to a crystal that really has none."], "caution": "Some of these results are doubtful; see the notes after them.", "structure": {"cell": {"a": 9.483, "b": 5.749, "c": 6.534, "beta": 90.32}, "sites": [["La", "2a", 0, 0, 0], ["La", "4c", 0.1771, 0.49, 0.6697], ["Mn", "2b", 0, 0.0688, 0.5], ["Mn", "4c", 0.1971, 0.4608, 0.1682], ["N", "4c", 0.0697, 0.2568, 0.3099], ["N", "4c", 0.1433, 0.921, 0.6211], ["N", "4c", 0.2221, 0.7635, 0.0505]], "relaxed_in": "r²SCAN", "before_relaxation": {"source": "a calculated one from the Alexandria database", "space_group": "P3_121", "cell": {"a": 5.539, "c": 6.425}, "sites": [["La", "3a", 0.3512, 0, "1/3"], ["Mn", "3b", 0.4181, 0, "5/6"], ["N", "6c", 0.1406, 0.698, 0.9668]]}}, "values": {"formation_energy_eV_per_atom": -1.128, "energy_above_hull_meV_per_atom": 19, "cohesive_energy_eV_per_atom": 5.31, "band_gap_eV": 0.28, "gap_is_direct": false, "least_direct_gap_eV": 0.31, "density_g_per_cm3": 6.2, "volume_Å3_per_atom": 14.84, "magnetic_order": "antiferromagnetic", "kind_of_order_is_decided_in_this_method": true, "net_moment_μB_per_formula_unit": 0.0, "dimensions_of_bonding": 3, "is_polar": true, "nearest_neighbours_Å": {"Mn–N": 1.78, "La–N": 2.44}, "neighbours": {"La1": "8 N at 2.53 to 3.06 Å, 8 Mn at 3.09 to 3.78 Å and 6 La (2 at 3.74, 2 at 3.93 and 2 at 4.01 Å)", "La2": "8 N at 2.44 to 3.30 Å, 7 Mn at 3.14 to 3.71 Å and 6 La at 3.74 to 4.01 Å [1 more Mn at 3.89 Å]", "Mn1": "4 N at 1.78 Å and 6 La (2 at 3.15 and 4 at 3.29 Å) [MnN₄ tetrahedron, angles 105 to 123°]", "Mn2": "4 N at 1.92 to 2.05 Å and 6 La at 3.09 to 3.43 Å", "N1": "2 Mn at 1.78 and 1.93 Å (161° apart) and 4 La at 2.59 to 2.89 Å", "N2": "2 Mn at 1.78 and 2.05 Å (143° apart) and 3 La (1 at 2.52, 1 at 2.59 and 1 at 2.87 Å)", "N3": "2 Mn at 1.92 and 1.98 Å (149° apart) and 4 La (2 at 2.44 to 2.53 and 2 at 2.97 to 3.06 Å)"}, "shortest_distances_of_other_pairs_Å": {"Mn–Mn": 3.64}, "lowest_mixture_of_other_formulas": [{"formula": "La2MnN3", "space_group": "Immm", "share_of_atoms": 0.75, "formation_energy_eV_per_atom": -1.276, "structure_is_by_analogy": true}, {"formula": "MnN", "space_group": "Fm-3m", "share_of_atoms": 0.25, "formation_energy_eV_per_atom": -0.587, "structure_is_from": "the Materials Project"}], "energy_above_that_mixture_meV_per_atom": -24}, "notes_on_the_results": {"notes": ["A learned potential took the first steps in at least one of the crystal's relaxations, and DFT finished the one that gave this structure. The crystal may be unstable against a distortion of lower symmetry.", "The starting structure has space group P3_121 with 12 atoms in the primitive cell.", "Through its 8 N, each La shares faces with 4 La and 2 Mn, edges with 2 La and 4 Mn, and corners with 8 La and 2 Mn. Through its 4 N, each Mn shares faces with 2 La, edges with 4 La, and corners with 2 La and 4 Mn (Mn–N–Mn 143 to 161°).", "The formation energy is relative to double hcp La, antiferromagnetic δ-Mn (lower in r²SCAN than its usual form) and N₂ molecules.", "The crystal lies 19 meV per atom above another structure of this formula, one from our own calculations in space group Pmmn. That structure has a formation energy of −1.147 eV per atom and 13.4 Å³ per atom, and is listed with 8 atoms in its primitive cell. On its own mesh of k-points, that structure's gap is 0.5 eV in r²SCAN (a full calculation may find another magnetic order, and a gap that differs by about 1 eV).", "Against the structure on which the magnetic orders were first compared, the change to the lowest one's structure strains the crystal by up to 2.8% and shifts atoms by up to 0.19 Å.", "Calculated moments can open a gap as narrow as this crystal's in one that is really a metal, as r²SCAN's do in TaSe₂, though a real gap may also be wider.", "The search for the ground state also went on from the structure and moments of another calculation of this crystal, which had ended lower than its usual starts, and whose times aren't counted here. That calculation began from its own structure, in space group P1, which may have been a measured one."]}, "run_times": {"relaxation_and_ground_state": ["The learned potential PET-OMat, first guess at the structure, which DFT may not use (12 atoms): 12 s on 4 vCPUs (AMD EPYC).", "r²SCAN single point, 3 runs (12 atoms): from 10 s (288 k-points, light settings) to 18 s (72 k-points, spin-polarised) on 4 vCPUs (AMD EPYC), summing to 45 s.", "r²SCAN single point, 12 runs (spin-polarised): from 14 s (24 atoms, 144 k-points, light settings) to 65 s (24 atoms, 120 k-points) on 16 vCPUs (AMD EPYC), summing to 5.3 min.", "r²SCAN relaxation, 3 runs (spin-polarised): from 30 s (12 atoms, 288 k-points, 7 steps) to 80 s (24 atoms, 120 k-points, 11 steps) on 16 vCPUs (AMD EPYC), summing to 3.0 min.", "r²SCAN single point, 3 runs (24 atoms, spin-polarised): from 2.8 min (120 k-points) to 13 min (252 k-points) on 4 vCPUs (Intel Xeon), summing to 19 min.", "r²SCAN relaxation, 2 runs (24 atoms, 60 k-points, spin-polarised): 2.1 min (2 steps) and 7.7 min (7 steps) on 4 vCPUs (Intel Xeon).", "r²SCAN relaxation (24 atoms, 120 k-points, spin-polarised, 6 steps): 96 s on 16 vCPUs (Intel Xeon).", "r²SCAN single point with band energies (24 atoms, 120 k-points, bands at 120 k-points, spin-polarised): 4.7 min on 16 vCPUs (Intel Xeon).", "r²SCAN single point with band energies, 2 runs (24 atoms, 120 k-points, spin-polarised): 2.4 min (bands at 15 k-points) and 2.6 min (bands at 10 k-points) on 4 vCPUs (Intel Xeon).", "Together these used 6.2 vCPU-hours."]}}